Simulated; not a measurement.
{"formula": "CaCoRhAs2", "space_group": "I-4m2", "property": "relaxed structure and formation energy", "method": {"name": "r²SCAN", "program": "dft", "known_error": "On magnetic metals in our tests, it missed measured formation enthalpies by 0.08 eV per atom and volumes by 2% on average. Its competing phases and elements may have used any of our builds. Put on one zero, their energies agreed within 0.13 meV per atom in nine of ten, but about one magnetic run in fifty ended in another state."}, "notes": ["A learned potential took the relaxation's first steps, and DFT finished it. No distortion of lower symmetry was looked for, except any that an order of spins or orbitals brings, so the crystal may be unstable against one.", "The hull is built from a list of measured and predicted phases of these elements, in the same method. Most of those were relaxed by a learned potential and then loosely by DFT, which in a few left the potential's cell as it was.", "In our tests the cohesive energies of 22 transition metals missed by 0.4 eV per atom on average, and a compound carries its elements' errors in proportion.", "The states at the Fermi level are averaged over about 0.1 eV.", "Our list of phases has no other structure of this formula, so none was compared.", "r²SCAN puts the magnetic metals Cr, Fe and Co too low in energy beside many of their compounds, so one that has been made can seem unstable, most of all where that element is among its competing phases. In our tests, the formation energies of CoSb, Co₂P, Zr₂Co, HfCo₂, FeGe, FeSi and Cr₃Si lay about 0.1 to 0.2 eV per atom above measured ones, but those of Pt's alloys with Cr or Fe (CrPt₃, FePt, FePt₃ and Fe₃Pt) lay about as far below.", "r²SCAN can give a metal moments that are too large, or that the real one lacks, and can choose the wrong order."], "caution": "Some of these results are doubtful; see the notes after them.", "structure": {"cell": {"a": 4.095, "c": 10.368}, "sites": [["Ca", "2a", 0, 0, 0], ["Co", "2c", 0, 0.5, 0.25], ["Rh", "2d", 0, 0.5, 0.75], ["As", "4e", 0, 0, 0.371]], "relaxed_in": "r²SCAN", "before_relaxation": {"source": "a calculated one from the Alexandria database", "space_group": "I-4m2", "cell": {"a": 4.133, "c": 10.352}, "sites": [["Ca", "2a", 0, 0, 0], ["Co", "2c", 0, 0.5, 0.25], ["Rh", "2d", 0, 0.5, 0.75], ["As", "4e", 0, 0, 0.371]]}}, "values": {"formation_energy_eV_per_atom": -0.714, "energy_above_hull_meV_per_atom": 37, "cohesive_energy_eV_per_atom": 4.31, "band_gap_eV": 0.0, "states_at_fermi_level_per_eV_per_atom": 0.36, "unenhanced_sommerfeld_coefficient_mJ_per_K2_per_mol_of_atoms": 0.85, "density_g_per_cm3": 6.72, "volume_Å3_per_atom": 17.38, "magnetic_order": "antiferromagnetic", "kind_of_order_is_decided_in_this_method": true, "net_moment_μB_per_formula_unit": 0.0, "dimensions_of_bonding": 3, "is_polar": false, "nearest_neighbours_Å": {"Co–As": 2.4, "Rh–As": 2.4, "Ca–As": 3.19}, "neighbours": {"Ca": "8 As at 3.19 Å [2 more As at 3.85 Å]", "Co": "4 As at 2.40 Å and 4 Rh at 2.90 Å [CoAs₄ tetrahedron, angles 106 to 117°]", "Rh": "4 As at 2.40 Å and 4 Co at 2.90 Å [RhAs₄ tetrahedron, angles 106 to 117°]", "As": "2 Co at 2.40 Å, 2 Rh at 2.40 Å, 1 As at 2.67 Å and 4 Ca at 3.19 Å"}, "shortest_distances_of_other_pairs_Å": {"Ca–Co": 3.3, "Ca–Rh": 3.3}, "lowest_mixture_of_other_formulas": [{"formula": "CaAs", "space_group": "P-62m", "share_of_atoms": 0.336, "formation_energy_eV_per_atom": -1.288, "structure_is_from": "the Materials Project"}, {"formula": "RhAs2", "space_group": "P2_1/c", "share_of_atoms": 0.232, "formation_energy_eV_per_atom": -0.568, "structure_is_from": "the Materials Project"}, {"formula": "Ca5Rh19As12", "space_group": "P-62m", "share_of_atoms": 0.232, "formation_energy_eV_per_atom": -0.804, "structure_is_by_analogy": true}, {"formula": "Co", "share_of_atoms": 0.2}], "energy_above_that_mixture_meV_per_atom": 37}, "notes_on_the_results": {"notes": ["Through its 8 As, Ca shares faces with 4 Ca, edges with 4 Ca, 4 Co and 4 Rh, and corners with 8 Co and 8 Rh. Through its 4 As, Co shares edges with 4 Ca and 4 Rh, and corners with 8 Ca and 4 Co (Co–As–Co 117°). Through its 4 As, Rh shares edges with 4 Ca and 4 Co, and corners with 8 Ca and 4 Rh (Rh–As–Rh 117°).", "The formation energy is relative to fcc Ca, ferromagnetic fcc Co (lower in r²SCAN than its usual form), fcc Rh and black As (not its usual form).", "Against the structure on which the magnetic orders were first compared, the lowest one's relaxation strains the crystal by up to 1.6%."]}, "run_times": {"relaxation_and_ground_state": ["The learned potential PET-OMat, first guess at the structure, which DFT may not use (5 atoms): 10 s on 4 vCPUs (AMD EPYC).", "r²SCAN single point, 8 runs: from 8 s (5 atoms, 512 k-points, light settings) to 36 s (10 atoms, 256 k-points, spin-polarised, light settings) on 4 vCPUs (AMD EPYC), summing to 2.6 min.", "r²SCAN single point, 3 runs (spin-polarised): from 20 s (10 atoms, 288 k-points, light settings) to 23 s (10 atoms, 576 k-points) on 16 vCPUs (AMD EPYC), summing to 64 s.", "r²SCAN relaxation, 2 runs (spin-polarised, 6 steps): 14 s (5 atoms, 512 k-points) and 25 s (10 atoms, 240 k-points) on 16 vCPUs (AMD EPYC).", "r²SCAN single point with band energies (10 atoms, 576 k-points, bands at 207 k-points, spin-polarised): 53 s on 16 vCPUs (AMD EPYC).", "Together these used 53 vCPU-minutes."]}}